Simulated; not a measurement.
{"material": "amorphous In₆₃Ga₂₇Zn₁₀ oxide", "nominal_atomic_percent": {"Ga": 11.02, "In": 25.71, "O": 59.18, "Zn": 4.08}, "how_its_cells_were_made": "The learned potential PET-MAD-S 1.6 cooled 6 melts of about 100 atoms (starting temperature 3100 to 3700 K) at 68 to 81 K/ps, with its pressure corrected to DFT's, to 45% of their starting temperature, and then to 300 K in a few ps. VASP, in r²SCAN+rVV10 without spin, then relaxed each glass's atoms and volume at 0 K. Springs kept the hot anions from pairing. So fast a quench leaves more disorder than a real glass has, and the composition may really crystallise or unmix.", "cell": "Number 1 of 6. One cell's values scatter about the glass's.", "atoms_in_the_cell": {"Ga": 11, "In": 25, "O": 58, "Zn": 4}, "structure": {"method": "A learned potential's quench, last relaxed in r²SCAN+rVV10 by our DFT code.", "cubic_cell_side_angstrom": 10.736, "positions_angstrom": {"Ga": [[0.36, 8.26, 4.7], [0.55, 7.35, 1.15], [1.53, 3.53, 3.82], [5.5, 8.96, 0.23], [6.73, 0.04, 8.34], [8.01, 1.98, 6.33], [6.91, 9.64, 5.63], [2.84, 9.83, 0.99], [3.95, 5.2, 2.22], [1.34, 10.43, 8.78], [7.9, 4.66, 8.78]], "In": [[10.14, 3.95, 6.35], [3.15, 7.64, 9.41], [4.84, 6.8, 5.02], [2.38, 2.62, 7.33], [7.09, 6.5, 0.85], [9.15, 1.27, 3.53], [7.17, 4.15, 3.46], [3.55, 9.57, 6.85], [9.3, 9.81, 10.59], [1.58, 4.43, 10.02], [9.76, 9.68, 6.98], [5.47, 4.38, 6.52], [4.04, 1.28, 9.8], [4.91, 1.46, 5.32], [10.11, 5.78, 3.58], [1.84, 6.43, 6.5], [9.86, 2.11, 9.06], [8.51, 9.01, 2.72], [0.77, 1.1, 1.28], [4.84, 4.34, 10.29], [10.23, 6.79, 9.01], [6.35, 7.43, 8.39], [8.48, 6.71, 6.0], [9.57, 4.0, 1.16], [1.59, 0.44, 4.43]], "O": [[10.59, 7.45, 6.36], [8.26, 2.76, 2.39], [8.43, 5.54, 2.17], [5.19, 7.19, 10.27], [9.53, 0.01, 1.89], [8.51, 3.1, 7.71], [3.16, 5.25, 0.47], [7.89, 8.54, 6.78], [7.91, 6.43, 9.63], [3.68, 5.57, 6.26], [5.57, 4.92, 4.36], [0.26, 2.79, 0.04], [0.06, 5.79, 0.11], [8.73, 4.9, 4.93], [2.24, 8.11, 5.21], [0.71, 10.46, 10.49], [6.99, 8.52, 1.38], [3.47, 10.62, 5.08], [5.76, 8.61, 4.59], [3.82, 6.72, 3.18], [8.43, 0.81, 9.93], [6.5, 6.28, 6.56], [5.24, 2.47, 0.52], [3.19, 3.26, 9.3], [1.89, 2.37, 5.3], [1.63, 6.19, 8.64], [2.81, 0.68, 8.13], [3.19, 3.63, 2.92], [1.92, 8.87, 8.05], [0.8, 7.28, 3.01], [9.88, 8.77, 8.87], [9.21, 7.68, 4.17], [0.85, 4.95, 5.14], [2.07, 8.11, 0.46], [5.72, 5.01, 1.49], [10.69, 10.02, 5.06], [5.6, 10.5, 6.71], [4.42, 7.89, 7.68], [7.81, 10.41, 4.18], [6.67, 2.72, 5.39], [6.73, 9.31, 9.45], [3.95, 9.79, 10.08], [2.87, 1.04, 0.91], [0.6, 3.48, 8.07], [9.56, 2.14, 5.37], [4.33, 2.71, 6.78], [0.4, 4.35, 2.54], [6.04, 4.64, 8.62], [5.95, 1.5, 8.98], [9.63, 8.12, 1.03], [8.05, 0.3, 7.03], [0.58, 1.81, 3.17], [5.21, 1.11, 3.33], [1.87, 9.91, 2.66], [4.43, 9.25, 1.77], [9.26, 5.51, 7.68], [0.03, 0.6, 7.86], [8.32, 3.62, 10.27]], "Zn": [[5.04, 9.95, 3.4], [7.04, 2.08, 10.58], [2.66, 8.18, 3.19], [4.13, 2.09, 2.11]]}}, "density": {"method": "The volume that VASP's r²SCAN+rVV10 gave after the learned potential's quench.", "known_error": "It was 4% from the measured density (root mean square) in 45 oxide glasses and dense films.", "g_per_cm3": 6.48}, "thermal_conductivity": {"method": "Calculated by the harmonic theory of Allen and Feldman, in r²SCAN+rVV10 without spin, by our plane-wave PAW DFT code. That relaxed the cell's atoms again at its volume, to 0.003 eV/Å, and found its force constants by perturbation theory, at 500 eV and Γ. They were interpolated to 4×4×4 wavevectors, with the long-ranged forces of the Born charges. A mode's diffusivity sums its couplings to the others by the heat flux, and we gave that sum's delta function a Gaussian's standard deviation of 1 meV, which is four spacings of the lower half of the modes. The modes have Bose–Einstein statistics, and the structure is frozen at every temperature. Anharmonicity, the long free paths of sound waves, any electrons' heat and a film's interfaces are left out.", "known_error": "It usually reads low, and it failed its check on films. For about 55 bulk oxide glasses at room temperature, it gave a median 0.8 of the measured value, and 0.65 to 1.1 for eight in ten. About a quarter of those were measured as diffusivities, which we multiplied by our own heat capacities. For 19 oxide and nitride films the median was 0.8 too, but that range was 0.5 to 1.6, and it predicted the changes between one laboratory's films no better than assuming none. In–Zn and In–Ga–Zn oxides read 0.45 to 0.75, and no oxide of Hf or Zr could be checked. Other temperatures are nearly unchecked, and the cold values can be much lower still, as Si₃N₄'s was at 100 K.", "at_300_k_w_per_m_k": 0.778, "along_x_y_and_z_at_300_k_w_per_m_k": [0.758, 0.754, 0.822], "by_temperature_w_per_m_k": {"100 K": 0.446, "150 K": 0.581, "200 K": 0.673, "250 K": 0.735, "300 K": 0.778, "400 K": 0.83, "500 K": 0.858, "600 K": 0.874}}, "dielectric_response": {"method": "Perturbation theory in r²SCAN+rVV10 by our DFT code, on a shifted 2×2×2 mesh, with the ions' part from the harmonic modes at Γ. One soft mode can dominate that part in a cell.", "known_error": "These weren't themselves checked against measurements. In 356 oxide cells both constants were a median 2% above those of a method in VASP, whose static constant erred by about 25% against measured oxides. That one was 1.6 to 1.8 times too high for five of nine films with much La or Zr, and only 0.4 to 0.6 of the four highest measured constants, those of Nb₂O₅, SrTa₂O₆, LaLuO₃ and a bismuth borate.", "electronic_dielectric_constant": 4.33, "static_dielectric_constant": 25.1, "mean_born_charges_e": {"Ga": 2.96, "In": 3.27, "O": -2.12, "Zn": 2.13}}, "run_times": ["r²SCAN+rVV10 relaxation, perturbation theory with a field and Allen–Feldman sums in our DFT code (98 atoms): 433 s on 16 vCPUs (AMD EPYC)."]}